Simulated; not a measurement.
{"formula": "Ti8CN7", "space_group": "Fm-3m", "property": "surface energy and work function", "of": {"face": "(1 0 0)", "terminations": ["Ti4CN3, with Ti4N4 at 2.12 Å beneath it as cut", "Ti4N4, with Ti4CN3 at 2.12 Å beneath it as cut"]}, "method": {"name": "r²SCAN on a slab", "program": "dft", "known_error": "In our r²SCAN tests, work functions were 0.2 eV too low on average and up to 0.7 (37 faces of 16 crystals), and five elements' mean surface energies within 21% of measurement; compounds' are untested."}, "notes": ["The surface stress is rough: in our test on one face of a metal, it went from 0.8 to 1.9 N/m with the mesh and the thickness.", "The cut breaks 44.4 Ti–Ti (2.97 to 3.03 Å), 19.4 Ti–N (2.12 to 2.14 Å) and 2.8 Ti–C (2.10 Å) bonds per nm², for the two new faces together.", "The slab's two sides differ, so its energy and stress are their means, and any pair of numbers is in the order of the terminations.", "The slab is bare and stoichiometric. A learned potential (PET-OMat) chose its cut and starting positions, from which r²SCAN relaxed it, with its middle held. A reconstruction may have been missed, and no other thickness was tried."], "values": {"mean_surface_energy_J_per_m2": 1.5, "work_function_eV": [3.05, 2.77], "mean_tensile_surface_stress_averaged_over_directions_N_per_m": 3.9, "outer_atoms_move_out_from_slab_middle_A": [{"Ti": -0.12, "C": 0.08, "N": 0.02}, {"Ti": -0.12, "N": 0.04}]}, "structure": {"cell": {"a": 8.488}, "sites": [["Ti", "8c", 0.25, 0.25, 0.25], ["Ti", "24e", 0.2475, 0, 0], ["C", "4a", 0, 0, 0], ["N", "4b", 0.5, 0.5, 0.5], ["N", "24d", 0, 0.25, 0.25]], "relaxed_in": "r²SCAN", "starting_structure": "an ordered model of a disordered alloy, made by putting other elements into a structure from the Materials Project or the Crystallography Open Database and relaxing it with the learned potential PET-OMat", "slab": {"atoms": 48, "thickness_A": 12.7, "surface_cell": {"a": 6.0, "b": 6.0, "gamma": 90.0}}}, "ground_state": {"method": "r²SCAN", "program": "dft", "energy_above_hull_meV_per_atom": 1, "magnetic_order": "none"}, "run_times": {"this_property": ["The learned potential PET-OMat, first guess at the structure, which DFT may not use (16 atoms): 8 s on 4 vCPUs (Intel Xeon).", "The learned potential PET-OMat, screening and relaxations of candidate slabs, 4 runs: from 31 s (at most 112 atoms, 1 face) to 67 s (at most 200 atoms, 1 face) on 16 vCPUs, summing to 3.4 min.", "r²SCAN relaxation in a fixed cell, 4 runs (cell with vacuum): from 32 s (48 atoms, 36 k-points, 4 steps) to 3.2 min (64 atoms, 24 k-points, 5 steps) on 16 vCPUs, summing to 7.1 min.", "r²SCAN single point, 4 runs (cell with vacuum): from 26 s (48 atoms, 81 k-points) to 2.7 min (64 atoms, 54 k-points) on 16 vCPUs (AMD EPYC), summing to 6.7 min.", "r²SCAN single point, 3 runs (16 atoms): from 81 s (1,134 k-points) to 2.8 min (1,404 k-points) on 4 vCPUs (AMD EPYC), summing to 5.6 min.", "Together these used 5.0 vCPU-hours.", "These runs were for 4 cuts of its faces together."]}}